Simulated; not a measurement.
{"formula": "GdSc2Se4", "space_group": "P2/m", "property": "band gap", "method": {"name": "HSE06, without phonons or spin–orbit coupling", "program": "dft", "known_error": "In our tests HSE06 left no gap in two magnets that are measured to have one of about 1 eV or more."}, "notes": ["The calculation keeps the crystal's symmetry, so it could miss a gap that needs orbitals or charges to order, or atoms to pair."], "caution": "The crystal's structure or ground state is in some doubt; see the notes after the results.", "values": {"band_gap_eV": 0.0}, "structure": {"cell": {"a": 6.653, "b": 3.909, "c": 6.911, "beta": 108.04}, "sites": [["Gd", "1a", 0, 0, 0], ["Sc", "1f", 0, 0.5, 0.5], ["Sc", "1g", 0.5, 0, 0.5], ["Se", "2m", 0.2457, 0, 0.7317], ["Se", "2n", 0.2634, 0.5, 0.2614]], "relaxed_in": "r²SCAN+rVV10", "starting_structure": "a guess, made by putting other elements into another crystal's structure, and relaxing or resizing it with learned potentials"}, "ground_state": {"method": "r²SCAN+rVV10", "program": "dft", "energy_above_hull_meV_per_atom": 6, "band_gap_eV": 0.0, "magnetic_order": "antiferromagnetic", "kind_of_order_is_decided_in_this_method": false}, "notes_on_the_results": {"notes": ["The remaining notes are on the crystal's structure and ground state.", "The magnetic order is undecided, since the lowest states are too close to rank with confidence.", "r²SCAN+rVV10 can choose the wrong magnetic order in a metal."]}, "run_times": {"this_property": ["HSE06 single point with band energies (14 atoms, 48 k-points, bands at 12 k-points, spin-polarised): 3.5 min on 16 vCPUs (Intel Xeon).", "HSE06 single point with band energies (14 atoms, 48 k-points, bands at 12 k-points, spin-polarised): 2.4 min on 32 vCPUs (Intel Xeon).", "PBEsol+U single point, 2 runs (14 atoms, 8 k-points, spin-polarised): 11 to 14 s each on 4 vCPUs (Intel Xeon).", "PBEsol+U search for the lowest filling of the orbitals (14 atoms, 8 k-points, spin-polarised, light settings): 59 s on 4 vCPUs (Intel Xeon).", "Together these used 2.3 vCPU-hours."]}}